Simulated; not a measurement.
{"material": "amorphous In₉₄Ga₆ oxide", "family": "amorphous oxide semiconductors", "design": {"base": "In", "second": "Ga", "second_percent": 6, "third": null, "third_percent": 0, "fourth": null, "fourth_percent": 0}, "nominal_atomic_percent": {"Ga": 2.4, "In": 37.6, "O": 60.0}, "method": "One cell of this glass, which learned potentials quenched from the melt and DFT then relaxed. One cell's values scatter about the glass's. Springs kept the hot anions from pairing. So fast a quench leaves more disorder than a real glass has, and the composition may really crystallise or unmix. VASP then calculated the cells in r²SCAN+rVV10 at one k-point, without spin. A cell counts as relaxed if no force is over 0.15 eV/Å. A learned potential proposes how the ions follow a strain or a field, and directions in which it slides are pinned. That can leave one cell's modulus a fifth too high. The moduli are Voigt's averages, an upper bound. Neighbours are counted within 1.32 times the cation's usual distance to its three nearest anions, and their means are over the cations. The mean bond length averages each kind of bond's median. The formation energy is from the elements' crystals and molecules, whose runs had their own cutoff and k-meshes, with no correction. The electrons' responses are plain r²SCAN's. The spectrum is of independent electrons on a finer mesh, with the empty bands raised by HSE06's shift. Tauc's line is fitted where α is 30,000 to 200,000 per cm, and no gap is given where it ends well below the cells' lowest transitions. The index is at 633 nm, from ε∞ in a finite field, with that spectrum's dispersion.", "check_against_measurements": {"summary": "Against measurements on dense films and bulk glasses of oxides and oxynitrides, this method's mean error, and its root-mean-square error in a change, were: density 1% low and 5% (45 cases); Young's modulus 18% low and 21% (29 cases); index 1% high and 3% (34 cases); dielectric constant κ 3% low and 37% (76 cases); Tauc gap 13% low and 23% (31 cases, and 1 with no value). Over amorphous materials of all sorts, they were 1% high and 2% for 50 bond lengths, and 1% high and 13% for 53 coordination numbers. No formation energy or thermal conductivity was compared.", "properties": {"density": {"bar": "met", "least_change_taken_as_resolved": "12%"}, "Young's modulus": {"bar": "missed, with an error in a change of 21% (23% among films), against a bar of 11% and 64% for predicting no change", "least_change_taken_as_resolved": "26%"}, "refractive index": {"bar": "missed, with an error in a change of 4.1% among films, against a bar of 3.5% and 19% for predicting no change", "least_change_taken_as_resolved": "7%"}, "dielectric constant κ": {"bar": "missed, with an error in a change of 37% (45% among films), against a bar of 15% and 90% for predicting no change", "least_change_taken_as_resolved": "57%"}, "mean bond length": {"bar": "missed, with an error in a change of 2.7% among films, against a bar of 2% and 22% for predicting no change", "least_change_taken_as_resolved": "4%"}, "mean coordination number": {"bar": "missed, with an error in a change of 13% (15% among films), against a bar of 10% and 69% for predicting no change", "least_change_taken_as_resolved": "17%"}}}, "atoms_in_the_cell": {"Ga": 2, "In": 38, "O": 60}, "density_g_per_cm3": 6.744, "youngs_modulus_gpa": 108.895, "mean_coordination": 5.475, "mean_bond_length_angstrom": 2.151, "formation_energy_ev_per_atom": -1.788, "bulk_modulus_gpa": 104.93, "shear_modulus_gpa": 41.029, "failures": [], "structure_from_the_learned_potential": {"cubic_cell_side_angstrom": 11.046, "positions_angstrom": {"Ga": [[4.335, 8.817, 10.869], [8.012, 4.369, 6.476]], "In": [[7.112, 5.52, 9.094], [6.499, 0.505, 10.048], [6.366, 6.346, 1.318], [8.287, 6.871, 3.84], [2.748, 10.016, 4.692], [1.942, 4.589, 5.047], [4.63, 3.968, 7.691], [1.959, 5.559, 10.029], [1.829, 1.563, 10.173], [4.836, 0.55, 1.806], [10.187, 3.79, 9.648], [2.941, 7.321, 7.643], [4.354, 3.207, 10.859], [1.878, 1.521, 2.402], [9.7, 6.568, 0.735], [5.841, 8.708, 7.998], [9.999, 4.193, 3.828], [4.67, 4.292, 3.304], [9.635, 0.674, 9.543], [10.892, 9.649, 2.707], [7.638, 9.813, 1.501], [3.677, 0.489, 7.805], [5.138, 6.952, 4.8], [8.656, 8.673, 9.375], [1.105, 9.093, 10.616], [7.401, 3.428, 0.877], [4.056, 1.819, 5.103], [5.922, 9.854, 4.575], [10.719, 6.357, 7.936], [9.955, 1.6, 1.58], [0.663, 9.721, 7.636], [8.918, 9.387, 5.881], [0.35, 1.327, 5.584], [0.576, 7.455, 4.987], [1.345, 4.624, 1.796], [6.994, 1.078, 7.019], [3.054, 7.618, 2.274], [7.441, 1.64, 3.983]], "O": [[8.894, 4.696, 8.158], [0.652, 5.607, 3.699], [2.337, 0.976, 6.139], [2.036, 10.726, 8.982], [10.367, 8.054, 6.82], [0.076, 1.981, 9.093], [10.688, 8.491, 0.978], [7.86, 7.807, 1.753], [7.561, 11.038, 5.326], [6.066, 1.828, 0.516], [7.126, 8.199, 4.998], [0.78, 0.23, 3.794], [4.722, 7.41, 0.941], [2.698, 3.432, 3.128], [5.511, 2.389, 3.657], [3.796, 3.912, 5.643], [9.603, 6.924, 9.684], [3.315, 1.464, 0.781], [0.198, 3.317, 5.345], [3.474, 0.515, 3.416], [8.467, 2.818, 2.669], [1.985, 8.889, 6.29], [7.784, 5.332, 0.108], [5.167, 2.039, 6.897], [5.587, 10.834, 8.363], [3.529, 2.209, 9.063], [6.805, 7.555, 9.481], [1.574, 8.602, 3.489], [9.166, 5.591, 2.498], [4.054, 8.597, 9.099], [6.412, 5.118, 7.039], [5.588, 10.119, 0.387], [10.886, 4.916, 0.248], [9.202, 10.904, 2.432], [6.317, 5.851, 3.479], [4.727, 7.669, 6.617], [1.467, 6.194, 6.378], [1.325, 7.602, 9.061], [3.52, 6.036, 3.776], [4.523, 10.702, 5.814], [0.663, 4.739, 8.614], [4.361, 8.713, 3.751], [7.898, 1.443, 8.769], [9.045, 2.427, 10.943], [7.806, 9.463, 7.644], [0.192, 2.926, 2.486], [5.435, 4.355, 1.333], [6.501, 10.943, 2.873], [3.537, 5.542, 8.612], [2.783, 9.271, 0.761], [9.854, 8.427, 4.174], [10.509, 9.823, 9.36], [8.214, 10.39, 10.618], [10.338, 10.917, 6.556], [8.967, 5.4, 5.281], [2.313, 3.722, 0.016], [7.978, 2.641, 5.815], [2.025, 6.393, 0.936], [0.627, 0.63, 0.75], [5.811, 3.911, 9.518]]}}, "structure_relaxed_by_dft": {"cubic_cell_side_angstrom": 11.038, "positions_angstrom": {"Ga": [[4.334, 8.811, 10.86], [8.01, 4.371, 6.459]], "In": [[7.097, 5.523, 9.081], [6.503, 0.531, 10.04], [6.364, 6.339, 1.306], [8.281, 6.871, 3.826], [2.755, 10.003, 4.694], [1.946, 4.597, 5.038], [4.62, 3.954, 7.689], [1.949, 5.56, 10.02], [1.831, 1.557, 10.166], [4.82, 0.533, 1.799], [10.173, 3.785, 9.649], [2.936, 7.315, 7.632], [4.357, 3.204, 10.852], [1.87, 1.524, 2.405], [9.695, 6.56, 0.732], [5.84, 8.716, 7.995], [9.989, 4.187, 3.819], [4.674, 4.287, 3.304], [9.639, 0.669, 9.536], [10.881, 9.656, 2.702], [7.622, 9.808, 1.497], [3.679, 0.476, 7.804], [5.145, 6.934, 4.812], [8.649, 8.672, 9.387], [1.101, 9.099, 10.622], [7.404, 3.43, 0.889], [4.051, 1.822, 5.099], [5.929, 9.837, 4.576], [10.699, 6.339, 7.916], [9.944, 1.59, 1.583], [0.666, 9.691, 7.641], [8.912, 9.37, 5.881], [0.34, 1.332, 5.609], [0.567, 7.448, 4.975], [1.35, 4.628, 1.794], [7.0, 1.08, 7.007], [3.052, 7.619, 2.286], [7.44, 1.621, 3.968]], "O": [[8.887, 4.702, 8.147], [0.645, 5.609, 3.687], [2.333, 0.959, 6.133], [2.034, 10.72, 8.984], [10.356, 8.046, 6.806], [0.083, 1.982, 9.088], [10.674, 8.481, 0.982], [7.85, 7.804, 1.76], [7.571, 11.02, 5.322], [6.064, 1.831, 0.534], [7.128, 8.181, 5.015], [0.745, 0.255, 3.791], [4.72, 7.41, 0.953], [2.703, 3.428, 3.131], [5.513, 2.386, 3.657], [3.792, 3.911, 5.647], [9.598, 6.917, 9.673], [3.301, 1.458, 0.779], [0.208, 3.316, 5.324], [3.461, 0.51, 3.414], [8.466, 2.813, 2.671], [1.986, 8.877, 6.282], [7.785, 5.325, 0.094], [5.173, 2.041, 6.887], [5.593, 10.832, 8.364], [3.536, 2.205, 9.053], [6.792, 7.556, 9.488], [1.567, 8.611, 3.49], [9.144, 5.57, 2.484], [4.044, 8.595, 9.084], [6.396, 5.12, 7.016], [5.588, 10.118, 0.379], [10.887, 4.912, 0.247], [9.177, 10.899, 2.438], [6.318, 5.844, 3.475], [4.724, 7.674, 6.616], [1.462, 6.188, 6.372], [1.318, 7.608, 9.047], [3.514, 6.031, 3.784], [4.531, 10.69, 5.814], [0.658, 4.727, 8.608], [4.367, 8.697, 3.749], [7.911, 1.454, 8.752], [9.036, 2.42, 10.939], [7.808, 9.455, 7.647], [0.194, 2.927, 2.467], [5.428, 4.357, 1.332], [6.487, 10.934, 2.875], [3.532, 5.532, 8.604], [2.782, 9.276, 0.773], [9.839, 8.428, 4.159], [10.5, 9.812, 9.36], [8.212, 10.401, 10.617], [10.33, 10.899, 6.566], [8.981, 5.417, 5.276], [2.315, 3.723, 0.018], [7.992, 2.638, 5.788], [2.026, 6.404, 0.934], [0.613, 0.599, 0.745], [5.811, 3.905, 9.506]]}}, "run_times": ["melt and quench on the learned potential PET-MAD-S 1.6, 4 runs (100 atoms): 2,863 to 4,671 s each on 16 vCPUs (AMD EPYC, Intel Xeon).", "r²SCAN+rVV10 relaxation in VASP, 6 runs (100 atoms): 1,135 to 4,448 s each on 16 vCPUs (AMD EPYC, Intel Xeon).", "r²SCAN response to a field in VASP, 4 runs (100 atoms): 1,487 to 4,450 s each on 16 vCPUs (AMD EPYC, Intel Xeon).", "r²SCAN+rVV10 force constants in VASP, 4 runs (100 atoms): 1,401 to 2,184 s each on 16 vCPUs (AMD EPYC, Intel Xeon).", "r²SCAN+rVV10 elastic constants in VASP, 6 runs (100 atoms): 2,105 to 4,629 s each on 16 vCPUs (AMD EPYC, Intel Xeon).", "HSE06 levels in VASP, 4 runs (100 atoms): 299 to 553 s each on 16 vCPUs (AMD EPYC, Intel Xeon).", "r²SCAN optical spectrum in VASP, 4 runs (100 atoms): 1,416 to 2,645 s each on 16 vCPUs (AMD EPYC).", "melt and quench on the learned potential PET-MAD-S 1.6 (with VASP's single points, to correct its pressure), 2 runs (100 atoms): 4,121 to 4,779 s each on 16 vCPUs (AMD EPYC)."]}